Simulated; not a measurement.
{"formula": "C26H22Br2N2O2", "space_group": "P-1", "property": "relaxed structure and formation energy", "method": {"name": "r²SCAN+rVV10", "program": "dft", "known_error": "On molecular and organic crystals with hydrogen in our tests, none with a Hubbard U, it put 14 formation energies 0.1 eV per atom below their measured enthalpies, and made volumes 5% too small, on average. Its competing phases and elements may have used any of our builds. Put on one zero, their energies agreed within 0.13 meV per atom in nine of ten, but about one magnetic run in fifty ended in another state."}, "notes": ["The hull is built from a list of measured and predicted phases of these elements, in the same method. Most of those were relaxed by a learned potential and then loosely by DFT, which in a few left the potential's cell as it was.", "The formation energy leaves out zero-point energy, which matters with so much hydrogen.", "The cohesive energy is relative to free atoms, and not to free molecules.", "An organic compound can lie far above the hull and still keep, since its bonds change only over high barriers.", "The groups are judged by their atoms' distances, and leave out bonds to metals.", "A label such as C1 counts that element's sites, in the structure's order.", "The formation energy is relative to graphite, H₂ molecules, O₂ molecules, N₂ molecules and solid Br₂.", "Our list of phases has no other structure of this formula, so none was compared.", "In a crystal of molecules, the gap in r²SCAN+rVV10 was typically 35 to 45% narrower than by G₀W₀ in our tests."], "structure": {"cell": {"a": 7.279, "b": 9.46, "c": 9.459, "alpha": 118.47, "beta": 96.42, "gamma": 104.43}, "sites": [["C", "2i", 0.0222, 0.3427, 0.4469], ["C", "2i", 0.1482, 0.6498, 0.6271], ["C", "2i", 0.1712, 0.4917, 0.5747], ["C", "2i", 0.171, 0.353, 0.0839], ["C", "2i", 0.1821, 0.5186, 0.1882], ["C", "2i", 0.215, 0.1379, 0.8277], ["C", "2i", 0.2173, 0.306, 0.9308], ["C", "2i", 0.2396, 0.6406, 0.1435], ["C", "2i", 0.2646, 0.0923, 0.6802], ["C", "2i", 0.2725, 0.4284, 0.8811], ["C", "2i", 0.286, 0.6003, 0.9935], ["C", "2i", 0.3112, 0.2126, 0.6333], ["C", "2i", 0.3562, 0.4809, 0.6514], ["H", "2i", 0.0417, 0.2197, 0.4022], ["H", "2i", 0.131, 0.2565, 0.1168], ["H", "2i", 0.1478, 0.5564, 0.3068], ["H", "2i", 0.1773, 0.0496, 0.8709], ["H", "2i", 0.2645, 0.7657, 0.7256], ["H", "2i", 0.2492, 0.7721, 0.2253], ["H", "2i", 0.2709, 0.9664, 0.5996], ["H", "2i", 0.338, 0.831, 0.0401], ["H", "2i", 0.3448, 0.1795, 0.5147], ["H", "2i", 0.4244, 0.415, 0.5541], ["H", "2i", 0.4612, 0.6069, 0.7442], ["O", "2i", 0.3461, 0.7192, 0.9548], ["N", "2i", 0.3137, 0.3728, 0.7272], ["Br", "2i", 0.3112, 0.0681, 0.2095]], "relaxed_in": "r²SCAN+rVV10", "before_relaxation": {"source": "a measured one from the Crystallography Open Database", "space_group": "P-1", "cell": {"a": 7.519, "b": 9.483, "c": 9.493, "alpha": 118.01, "beta": 97.79, "gamma": 104.19}, "sites": [["C", "2i", 0.0237, 0.3447, 0.4501], ["C", "2i", 0.1436, 0.6507, 0.6279], ["C", "2i", 0.1676, 0.4945, 0.5785], ["C", "2i", 0.1749, 0.3555, 0.0879], ["C", "2i", 0.1846, 0.5189, 0.191], ["C", "2i", 0.2173, 0.143, 0.8328], ["C", "2i", 0.219, 0.31, 0.9362], ["C", "2i", 0.2387, 0.6416, 0.1471], ["C", "2i", 0.2643, 0.0994, 0.6884], ["C", "2i", 0.2711, 0.433, 0.8879], ["C", "2i", 0.2825, 0.603, 0.9994], ["C", "2i", 0.3089, 0.2203, 0.6419], ["C", "2i", 0.3508, 0.488, 0.6598], ["H", "2i", 0.0391, 0.2375, 0.4145], ["H", "2i", 0.1406, 0.2729, 0.1175], ["H", "2i", 0.155, 0.5508, 0.2948], ["H", "2i", 0.1859, 0.0626, 0.8672], ["H", "2i", 0.243, 0.7536, 0.7164], ["H", "2i", 0.2457, 0.7544, 0.2187], ["H", "2i", 0.2693, 0.9902, 0.6194], ["H", "2i", 0.337, 0.813, 0.033], ["H", "2i", 0.3384, 0.1926, 0.5409], ["H", "2i", 0.4117, 0.4342, 0.573], ["H", "2i", 0.4382, 0.6021, 0.7439], ["O", "2i", 0.3395, 0.723, 0.9607], ["N", "2i", 0.3106, 0.3788, 0.735], ["Br", "2i", 0.3188, 0.0745, 0.2228]]}}, "values": {"formation_energy_eV_per_atom": -0.106, "energy_above_hull_meV_per_atom": 205, "cohesive_energy_eV_per_atom": 5.11, "band_gap_eV": 2.09, "gap_is_direct": false, "least_direct_gap_eV": 2.14, "density_g_per_cm3": 1.72, "volume_Å3_per_atom": 9.88, "magnetic_order": "none", "covalent_groups_of_non_metals_per_formula_unit": {"C26H22N2O2": 1}, "dimensions_of_bonding": 0, "is_polar": false, "nearest_neighbours_Å": {"H–O": 1.0, "C–H": 1.08, "C–O": 1.33, "C–N": 1.34, "C–C": 1.37, "H–Br": 2.12}, "neighbours": {"C1, C2, C4, C5, C6, C8 and C9": "1 H at 1.08 to 1.09 Å and 2 C at 1.37 to 1.41 Å (C–C–C 119 to 122°)", "C3 and C7": "3 C at 1.39 to 1.51 Å", "C10": "1 N at 1.39 Å and 2 C at 1.43 Å", "C11": "1 O at 1.33 Å and 2 C at 1.39 and 1.43 Å", "C12": "1 H at 1.09 Å, 1 N at 1.34 Å and 1 C at 1.39 Å (N–C–C 123°)", "C13": "2 H at 1.08 and 1.09 Å (109° apart), 1 N at 1.50 Å and 1 C at 1.51 Å (N–C–C 112°)", "H1, H2, H3, H4, H5, H6, H7, H9, H10 and H11": "1 C at 1.08 to 1.09 Å", "H8": "1 O at 1.00 Å, facing 1 Br at 2.12 Å (O–H···Br 177°)", "O": "1 H at 1.00 Å and 1 C at 1.33 Å", "N": "3 C (1 at 1.34, 1 at 1.39 and 1 at 1.50 Å)", "Br": "1 H at 2.12 Å"}, "lowest_mixture_of_other_formulas": [{"formula": "C", "share_of_atoms": 0.435}, {"formula": "CH4", "space_group": "I-43m", "share_of_atoms": 0.232, "formation_energy_eV_per_atom": -0.258, "structure_is_from": "the Materials Project"}, {"formula": "NH4Br", "space_group": "P-43m", "share_of_atoms": 0.222, "formation_energy_eV_per_atom": -0.6, "structure_is_from": "the Materials Project"}, {"formula": "H2O", "space_group": "R-3", "share_of_atoms": 0.111, "formation_energy_eV_per_atom": -1.067, "structure_is_from": "the Materials Project"}], "energy_above_that_mixture_meV_per_atom": 205}, "measured": ["Measured at 150 K: a = 7.519 Å, b = 9.483 Å, c = 9.493 Å, α = 118.01°, β = 97.79° and γ = 104.19° (Goodwin et al., Organic & biomolecular chemistry, 2021; COD 7157943). The relaxed volume is 3.6% smaller. In the measured cell, the relaxed fractional coordinates put every atom but H within 0.11 Å of its measured place, and every H within 0.24 Å. A measured place of H is often rough, above all where it was found with X-rays, which hardly see H and put it too near the atom that it is bonded to."], "notes_on_the_results": {"notes": ["DFT reaches this structure both by itself and after a learned potential has taken the relaxation's first steps. No distortion of lower symmetry was looked for, except any that an order of spins or orbitals brings, so the crystal may be unstable against one.", "The strongest bonds, judged by their lengths, form separate C₂₆H₂₂O₂N₂ groups and single Br atoms, and the shortest contact between those is H–Br at 2.12 Å. Between atoms other than H it is O–Br at 3.12 Å.", "No moments survive from a start with parallel spins.", "The band gap is indirect, from a point near k = (0.33, 0.2, −0.08) to the zone-boundary point k = (0, 0.5, 0). The least direct gap lies at a point near k = (0.07, 0.35, 0.06). Here k is in the reciprocal axes of the conventional cell."]}, "run_times": {"relaxation_and_ground_state": ["The learned potential PET-MAD, first guess at the structure, which DFT may not use (54 atoms): 29 s on 4 vCPUs (Intel Xeon).", "r²SCAN+rVV10 single point, 2 runs (54 atoms, 3×3×3 k-mesh, spin-polarised): 14 to 18 s each on 16 vCPUs (AMD EPYC).", "r²SCAN+rVV10 relaxation, 4 runs (54 atoms): from 11 s (24 k-points, 2 steps) to 34 s (3×3×3 k-mesh, 13 steps) on 16 vCPUs (AMD EPYC), summing to 83 s.", "r²SCAN+rVV10 single point with band energies, 3 runs (54 atoms, 24 k-points): from 9 s (bands at 15 k-points) to 38 s (bands at 107 k-points) on 16 vCPUs (AMD EPYC), summing to 64 s.", "Together these used 50 vCPU-minutes."]}}